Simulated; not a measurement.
{"formula": "NaPdUSe3", "space_group": "Cmcm", "property": "magnetic ground state among collinear orders", "method": {"name": "r²SCAN", "program": "dft", "known_error": "On compounds of Ce, Yb and the actinides in our tests, it told rightly whether a magnet has a net moment or is an antiferromagnet in 29 of 41, and gave moments to 30 of 43 that have no magnetic order. Its competing phases and elements may have used any of our builds. Put on one zero, their energies agreed within 0.13 meV per atom in nine of ten, but about one magnetic run in fifty ended in another state."}, "notes": ["The moments are spins alone, and a site's is that within a sphere whose radius is about 0.4 of its atom's shortest bond.", "The values with spin–orbit coupling rest on a further run, with no atom moved and the spins started along c. All the others leave it out. A small change in an actinide's spin doesn't show that the coupling matters little.", "A partly filled 5f shell has several states in r²SCAN, and a calculation can end in one that is up to 0.1 eV per atom above the lowest, with another gap and another ranking of the magnetic orders.", "The moments on uranium are the spins alone, without the orbital moment, which opposes the spin and is usually as large or larger. The real moments on uranium, and their order, may be quite different, or they may vanish.", "The fillings of the 5f orbitals in these states weren't compared, so some of the difference between them may not be a coupling of the spins.", "r²SCAN puts the filled 5f levels of uranium too high and the empty ones too low, so the real gap may be much wider than r²SCAN's."], "caution": "Some of these results are doubtful; see the notes after them.", "structure": {"cell": {"a": 4.07, "b": 13.524, "c": 10.53}, "sites": [["Na", "4c", 0, 0.2426, 0.25], ["Pd", "4c", 0, 0.5331, 0.25], ["U", "4a", 0, 0, 0], ["Se", "4c", 0, 0.9192, 0.25], ["Se", "8f", 0, 0.3618, 0.5539]], "relaxed_in": "r²SCAN", "starting_structure": "a calculated one from the Alexandria database"}, "values": {"magnetic_order": "antiferromagnetic", "kind_of_order_is_decided_in_this_method": true, "net_moment_μB_per_formula_unit": 0.0, "site_moments_μB": {"U": [1.68, -1.68]}, "with_spin_orbit": {"sizes_of_spin_moments_μB": {"U": 1.48}}, "without_it_on_the_same_k_points": {"sizes_of_spin_moments_μB": {"U": 1.68}}, "list_of_orders": [{"order": "the ground state's order (spins opposed in all of the U–U pairs at 3.99 Å, all at 5.27 Å and half at 7.20 Å)", "energy_meV_per_magnetic_atom": -34}, {"order": "spins opposed in all of the U–U pairs at 3.99 Å, half at 5.27 Å and half at 7.20 Å", "energy_meV_per_magnetic_atom": -26}, {"order": "spins opposed in none of the U–U pairs at 3.99 Å, none at 5.27 Å and all at 7.20 Å", "energy_meV_per_magnetic_atom": -2.9}, {"order": "parallel spins", "energy_meV_per_magnetic_atom": 0}]}, "ground_state": {"method": "r²SCAN", "program": "dft", "energy_above_hull_meV_per_atom": 36}, "notes_on_the_results": {"notes": ["By their coarse meshes of k-points, the list's energies can be several meV off.", "Spins are opposed in all of the U–U pairs at 4.07 Å and in all at 5.26 Å. The spins form alternating (112) layers, 3.1 Å apart.", "This is the lowest state found from ten collinear starts. The list's distances and energies, per U, are from rougher runs with fewer k-points, on the structure relaxed from parallel spins. With the two compared states relaxed and with the full k-points, this state lies 62 meV per U below parallel spins. The list leaves out further states, from +9.9 up. In the list, the states at −2.9 and 0 are metals.", "The ground state's band edges weren't searched for again with spin–orbit coupling, so its gap with that may be too wide."]}}